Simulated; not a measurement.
{"formula": "CdSe", "space_group": "P6_3mc", "property": "the optical frequencies, with the atoms that move in each", "method": {"name": "lattice dynamics at Γ, starting from the crystal as relaxed in revPBE", "program": "our DFT code", "run_in": "revPBE", "as_run": ["Our DFT code calculated the vibrations at Γ by perturbation theory in revPBE, for the relaxed crystal."], "in_general": "The harmonic frequencies at the zone centre of the primitive cell are calculated in the ground state's own method and magnetic order, for a metal or an insulator. They leave out the longitudinal shift, anharmonicity and the rest of the zone, so they can't show that a crystal is stable. Against 15 or more crystals' measurements, r²SCAN's and HSE06's highest frequency was typically 2 or 3% off, more if soft. Our DFT code gives the force constants, or VASP the forces on displaced atoms, from which our own scripts take them. The scripts impose the crystal's symmetry and the acoustic sum rule, and find the modes."}, "notes": ["Our DFT code calculated the vibrations at Γ by perturbation theory in revPBE, for the relaxed crystal."], "values": {"lowest_optical_vibration_at_Γ_in_cm⁻¹": 36, "highest_vibration_at_Γ_without_the_longitudinal_shift_in_cm⁻¹": 167}, "structure": {"cell": {"a": 4.429, "c": 7.226}, "sites": [["Cd", "2b", "1/3", "2/3", 0], ["Se", "2b", "1/3", "2/3", 0.3759]], "relaxed_in": "revPBE", "starting_structure": "a measured one from the Crystallography Open Database"}, "notes_on_the_results": {"notes": ["Optical vibrations at Γ in cm⁻¹, each with the element that has the largest share of its kinetic energy: 36 (×2, 67% Cd), 115 (89% Cd), 144 (59% Se), 149 (×2, 59% Se), 150 (×2, 67% Se), 167 (89% Se). In a polar crystal these are the transverse frequencies.", "Each element's frequency in cm⁻¹, if one of its atoms moved in every primitive cell, all in step, with the other atoms held, as a root mean square over sites and directions: Cd 99 and Se 126. The root mean square of all the frequencies at Γ, with the three acoustic ones as zero, is 113 cm⁻¹."]}, "run_times": {"this_calculation": ["Our DFT code, revPBE DFPT Γ-point phonons with their ground state (4 atoms, 405 k-points): 43 s on 4 vCPUs (Intel Xeon).", "Our DFT code, revPBE DFPT Γ-point phonons with their ground state (4 atoms, 1,568 k-points): 78 s on 16 vCPUs (Intel Xeon).", "Together these used 24 vCPU-minutes."]}}